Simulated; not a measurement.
{"formula": "Sc2SiC", "space_group": "C2/c", "property": "plasma frequency and Fermi velocity", "method": {"name": "r²SCAN", "program": "The DFT code and BoltzTraP2 26.3.1", "known_error": "In our tests on 28 metals, its plasma frequencies missed the measured ones by 13% in the median and were mostly too high, most of all in the magnets Fe and FeSn, at 1.7 and 2.6 times the measured."}, "notes": ["BoltzTraP2 interpolated the bands from 1116 irreducible k-points. The sums over the Fermi surface are at 300 K, without spin–orbit coupling. The plasma frequency is Drude's, unscreened. All electrons are taken to have one mean free path λ, which isn't calculated. Correlations that make electrons heavier are left out."], "caution": "The crystal's structure or ground state is in some doubt; see the notes after the results.", "structure": {"cell": {"a": 10.074, "b": 5.714, "c": 14.263, "beta": 103.39}, "sites": [["Sc", "8f", 0.0534, 0.0705, 0.9086], ["Sc", "8f", 0.1122, 0.4116, 0.0867], ["Sc", "8f", 0.2215, 0.4145, 0.4123], ["Si", "4e", 0, 0.3324, 0.25], ["Si", "8f", 0.2065, 0.112, 0.2501], ["C", "4c", 0.25, 0.25, 0], ["C", "8f", 0.0815, 0.2441, 0.504]], "relaxed_in": "r²SCAN", "starting_structure": "a calculated one from the Open Quantum Materials Database"}, "values": {"plasma_frequency_eV": 1.68, "rms_fermi_velocity_1e5_m_per_s": 4.24, "resistivity_times_mean_free_path_1e-16_ohm_m2": 83.4, "lowest_plasma_frequency_eV": 0.92, "highest_plasma_frequency_eV": 2.37, "resistivity_times_mean_free_path_along_best_axis_1e-16_ohm_m2": 48.4, "resistivity_times_mean_free_path_along_worst_axis_1e-16_ohm_m2": 182}, "ground_state": {"method": "r²SCAN", "program": "dft", "energy_above_hull_meV_per_atom": 86, "magnetic_order": "none"}, "notes_on_the_results": {"notes": ["The plasma frequency is 2.37 eV along b, 1.42 at 3° from a and 0.92 at 3° from the normal to the ab plane, with a root mean square of 1.68. On their own k-mesh, these sums have 0.10 states per eV and atom at the Fermi level.", "The resistivity times λ is 48.4 × 10⁻¹⁶ Ω m² along b, 102 at 2° from a and 182 at 2° from the normal to the ab plane, with a harmonic mean of 83.4.", "The remaining notes are on the crystal's structure and ground state.", "The crystal's relaxation moved far from the starting structure."]}, "run_times": {"this_property": ["r²SCAN single point with band energies, 7 runs (24 atoms, 120 k-points): from 28 s (bands at 164 k-points) to 2.4 min (bands at 1,116 k-points) on 16 vCPUs, summing to 9.7 min.", "BoltzTraP2, band interpolation and Boltzmann transport, 4 runs (24 atoms, 7 bands): from 2 s (57 irreducible k-points) to 7 s (1,116 irreducible k-points) on 4 vCPUs (AMD EPYC), summing to 14 s.", "Together these used 2.6 vCPU-hours."]}}